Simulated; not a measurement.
{"formula": "DySe2", "space_group": "P4/nmm", "property": "electric field gradients and quadrupole couplings", "method": {"name": "r²SCAN", "program": "our DFT code", "known_error": "In our tests on 74 crystals, 83 quadrupole couplings of various elements lay typically 10% from the measured ones, and within 25% four times in five, though small ones can be far off."}, "notes": ["The gradients are for atoms at rest. Vzz is the tensor's principal value of largest size. A site's number counts its element's sites in the structure's order.", "In our tests on five metals of lanthanides with 4f in the core, each relaxed in both codes, our DFT code's and VASP's gradients at atoms other than the lanthanide and Pt differed by up to a quarter, and small ones and their asymmetries by more.", "The remaining notes are on the crystal's structure and ground state.", "A real form can lie above another if it is made at high pressure or temperature. DFT can also misrank two forms, as r²SCAN puts rutile above anatase, and hcp Co above bcc.", "Dy is calculated as trivalent, with its 4f electrons held in the core, so their moment and levels are left out. Its PAW file is pslibrary's, regenerated with an added f projector that was set by agreement with VASP."], "values": {"sites": {"Dy": {"Vzz_1e21_V_per_m2": null}, "Se1": {"Vzz_1e21_V_per_m2": -22.4, "asymmetry": 0.0, "Vzz_axis": "along c"}, "Se2": {"Vzz_1e21_V_per_m2": -7.03, "asymmetry": 0.0, "Vzz_axis": "along c (towards a neighbouring Dy)"}}}, "structure": {"origin_choice": 2, "cell": {"a": 4.06, "c": 8.275}, "sites": [["Dy", "2c", 0.25, 0.25, 0.2731], ["Se", "2a", 0.75, 0.25, 0], ["Se", "2c", 0.25, 0.25, 0.6306]], "relaxed_in": "r²SCAN", "starting_structure": "a calculated one from the Materials Project"}, "ground_state": {"method": "r²SCAN", "program": "our DFT code", "energy_above_hull_meV_per_atom": 34, "magnetic_order_without_4f_moments": "none"}, "notes_on_the_results": {"notes": ["In 10²¹ V/m², Vzz comes out as −3.46 (asymmetry 0.00) at Dy. That isn't given as a value, since the 4f electrons are frozen as a round shell, which leaves out their own gradient.", "By Löwdin's projections, Se1's p orbital along the axis of Vzz holds 1.60 electrons, and the two across it 1.35 each on average; Se2's p orbital along the axis of Vzz holds 1.62 electrons, and the two across it 1.55 each on average. These counts move charge from anions to cations, so they compare only between sites with like neighbours, and to about 0.03 electron. In our tests such counts followed large changes of a gradient, but not always those of about 10%.", "The remaining notes are on the crystal's structure and ground state.", "Another structure of this formula, one built by analogy with a form of PmSe₂, in space group P2_1/c, lies 18 meV per atom below the crystal."]}, "run_times": {"this_property": ["Our DFT code, r²SCAN single point with electric field gradients (6 atoms, 2,744 k-points): 9 s on 16 vCPUs (Intel Xeon).", "Our DFT code, r²SCAN single point with electric field gradients (6 atoms, 1,352 k-points): 17 s on 4 vCPUs (AMD EPYC).", "Our DFT code, r²SCAN single point (6 atoms, 648 k-points): 15 s on 4 vCPUs (AMD EPYC).", "Together these used 4.5 vCPU-minutes."]}}